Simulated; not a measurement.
{"formula": "Mg3Sc4Se8", "space_group": "C2/m", "property": "orbital make-up of the electronic states", "method": {"name": "r²SCAN, with Löwdin's projections of the states", "program": "our DFT code", "known_error": "In our tests on 61 crystals, our DFT code and VASP agreed within 0.05 eV on a centre and 1 point on a share nine times in ten, but another choice of orbitals often changes a share by 10 to 60% of itself, and typically moves a centre by 0.1 eV, or by 0.3 for an early metal's d and 0.7 for a metal's p."}, "notes": ["Our DFT code projects the states on free atoms' orbitals, made orthogonal by Löwdin's method, and our own script averages over energy, so counts and shares are approximate.", "A shell's centre is the mean energy of the middle 80% of its filled states, over all its element's atoms, and its marks are the means around their 10% and 90% points. Its count includes its share of the bonds, so a formally empty shell has one too.", "Energies are from the Fermi level, and states are counted down to −17 eV. A shell may have gaps between its marks, so its centre is a mean and needn't be a level. Weight in a distant band can pull a mark far out, and the centre too.", "Densities of states are of both spins, and are converged to about 5%, except beside narrow peaks and in dips. Those at the Fermi level are averaged over about 0.1 eV, so beside a steep edge they take in its tail.", "The rest of the states lies in shells that aren't named, such as most elements' outer s, or in no orbital, as between the atoms. Most metals' empty p shells aren't projected on, so their neighbours' counts and shares take in part of that weight.", "The d shell of Sc is wide enough to take in part of the neighbours' states, so its weight in the filled states and at the Fermi level can be too high.", "These states are calculated without spin–orbit coupling, which would split Se 4p."], "caution": "The crystal's structure or ground state is in some doubt; see the notes after the results.", "structure": {"cell": {"a": 10.889, "b": 10.881, "c": 7.698, "beta": 134.66}, "sites": [["Mg", "2a", 0, 0, 0], ["Mg", "4e", 0.25, 0.25, 0], ["Sc", "2b", 0, 0.5, 0], ["Sc", "2d", 0, 0.5, 0.5], ["Sc", "4f", 0.25, 0.25, 0.5], ["Se", "4g", 0, 0.2482, 0], ["Se", "4h", 0, 0.2496, 0.5], ["Se", "4i", 0.2487, 0, 0.4989], ["Se", "4i", 0.252, 0, 0.0048]], "relaxed_in": "r²SCAN", "starting_structure": "a calculated one from the Alexandria database"}, "values": {"filled_shells": {"Sc 3d": {"electrons_per_atom": 1.8, "centre_eV": null, "lower_mark_eV": null, "upper_mark_eV": -0.2}, "Se 4p": {"electrons_per_atom": 5.0, "centre_eV": -4.48, "lower_mark_eV": -6.3, "upper_mark_eV": -3.0}}, "states_at_the_fermi_level_per_eV_per_atom": 0.27, "mean_states_per_eV_per_atom_in_ranges_from_the_fermi_level": {"−1.5 to 0 eV": 0.089, "−0.3 to 0 eV": 0.27, "0 to 0.3 eV": 0.36, "0 to 1.5 eV": 0.92}, "shares_at_the_fermi_level_percent": {"Sc 3d": 85, "Se 4p": 6, "the rest": 9}, "states_at_the_fermi_level_per_eV_per_atom_of_its_element": {"Sc 3d": 0.85, "Se 4p": 0.032}}, "ground_state": {"method": "r²SCAN", "program": "our DFT code", "energy_above_hull_meV_per_atom": 50, "magnetic_order": "antiferromagnetic", "kind_of_order_is_decided_in_this_method": false}, "notes_on_the_results": {"notes": ["Part of Sc 3d lies far down, among the s bands, which pull its lower mark down to −9.6 eV, and can pull its centre too, which comes out at −3.68 eV, so neither is given as a value.", "Within 1.5 eV of the Fermi level the density of states, per eV and atom and averaged over about 0.1 eV, is highest (1.61) at +1.20 eV. Unaveraged, it is under 0.002, as in a gap or a very light band, from about −2.13 to −0.83 eV.", "The remaining notes are on the crystal's structure and ground state.", "The magnetic order is undecided, since the lowest states are too close to rank with confidence. Only some starts reach its moments, and DFT often gives such a metal moments that the real one lacks, so this one's may not be real."]}, "run_times": {"this_property": ["Our DFT code, r²SCAN single point with density of states (30 atoms, 100 k-points, 486-point k-mesh for the density of states, spin-polarised): 6.6 min on 16 vCPUs (Intel Xeon)."]}}